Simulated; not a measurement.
{"formula": "SrCa2Ge6", "space_group": "P6/mmm", "property": "Bader charges", "method": {"name": "r²SCAN, with Bader's analysis of the density", "program": "our DFT code", "known_error": "In our tests on over 100 crystals, our DFT code's and VASP's mean charges of an element differed by 0.01 e in the median, and by about 0.3 e at most, in perchlorates, where our DFT code's match a calculation with all the electrons."}, "notes": ["A Bader charge is not an oxidation state: in a salt it's usually smaller, and in an alloy it also counts how the atoms share the space.", "Our own script averages the atoms' charges, and gives any maximum of the density on a bond between two like atoms of a non-metal or metalloid to those atoms.", "Electrons between the atoms, as in an electride, count as an atom's unless the density has a maximum there."], "structure": {"cell": {"a": 7.612, "c": 4.306}, "sites": [["Sr", "1a", 0, 0, 0], ["Ca", "2c", "1/3", "2/3", 0], ["Ge", "6k", 0.3364, 0, 0.5]], "relaxed_in": "r²SCAN", "starting_structure": "a calculated one from the Alexandria database"}, "values": {"mean_charges_e": {"Sr": 1.36, "Ca": 1.41, "Ge": -0.7}, "mean_basin_volumes_Å3": {"Sr": 19.4, "Ca": 15.2, "Ge": 27.7}}, "ground_state": {"method": "r²SCAN", "program": "our DFT code", "energy_above_hull_meV_per_atom": 141, "magnetic_order": "none"}, "run_times": {"this_property": ["Our DFT code, r²SCAN single point with Bader charges (9 atoms, 588 k-points): 34 s on 4 vCPUs (Intel Xeon)."]}}